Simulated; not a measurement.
{"title": "AsH₃(g) → AsH₂* + H*, at two bonded surface atoms (bare In and bare P) on InP(110)", "sort": "dissociative adsorption", "process": "epitaxy on InP from the vapour, or its doping, pretreatment or contamination", "equation": "AsH₃(g) → AsH₂* + H*", "surface": "InP(110): unreconstructed, and the face of cleavage rather than the usual one of growth. It is clean. The site is two bonded surface atoms (In and P), which are bare. In the equation, * marks a group on the surface.", "molecules": ["arsine"], "series": [{"series": "dissociative adsorption, as the face changes (reaction: AsH₃(g) → AsH₂* + H*; crystal: InP; cover of the other sites: none)", "what_changes": "the face", "here": "(110), at two bonded surface atoms (bare In and bare P)"}, {"series": "dissociative adsorption, as the crystal changes (reaction: AsH₃(g) → AsH₂* + H*; face: (110); cover of the other sites: none; site: two bonded surface atoms)", "what_changes": "the crystal", "here": "InP, at two bonded surface atoms (bare In and bare P)"}, {"series": "dissociative adsorption, as the reaction changes (crystal: InP; face: (110); cover of the other sites: none; at two bonded surface atoms (bare In and bare P))", "what_changes": "the reaction", "here": "AsH₃(g) → AsH₂* + H*"}, {"series": "dissociative adsorption, as the site changes (reaction: AsH₃(g) → AsH₂* + H*; crystal: InP; face: (110); cover of the other sites: none)", "what_changes": "the site", "here": "at two bonded surface atoms (bare In and bare P)"}], "method": {"slab": "The slab has 5 atomic layers, and was built at the bulk's r²SCAN+rVV10 lattice constants. Its lowest layer is held, as is the underside's ending of H. The top's reconstruction and cover were chosen, and weren't tested against others. For this record DFT relaxed all but the 24 held atoms of the slab's 72 (In₃₀P₃₀H₁₂), in a periodic cell of 12.49 by 11.77 Å at 90° (1.47 nm²) that is 25 Å high. Any DFT that went into making the slab beforehand, as for its lattice constants, was done in our DFT code, another plane-wave PAW code.", "dft": "Plane-wave PAW DFT in VASP 6.6.1, with a cutoff of 500 eV, a 2×2 mesh of k-points shifted from Γ by 0.5 and 0.5 of a step, Gaussian smearing of 0.02 eV and a dipole correction. Each gas is one molecule in a box, at the same cutoff. The PAW datasets are VASP's As_d, H_GW, In_d and P_h, whose projectors are applied in real space on slabs. Structures were converged on r²SCAN+rVV10's own forces, to 0.03 eV/Å unless a doubt says otherwise, by our optimiser, in which a learned potential only chooses the next point. Each energy is then a single point from a fresh start, with its total moment held at a whole number. Where a closed shell on a slab had orbitals that polarise easily, or a narrow gap, a start with opposed moments was tried too, and a triplet if that won, if the gap was narrow or, in r²SCAN+rVV10, if one atom had filled and empty levels close together. A molecule with a small gap was tried at other total moments. Other methods began from r²SCAN+rVV10's moments, and on a slab kept an open shell's total. The lowest state is given, and that search can miss a lower one. The values in HSE06-D3(BJ), rev-vdW-DF2 and RPBE are such single points on r²SCAN+rVV10's structures, and not those methods' own minima or saddles. RPBE has no dispersion term, so can put a state that dispersion binds, as it does a large adsorbed molecule, far too high. Short launches in RPBE start each run, seed its spins, and print the charges of r²SCAN+rVV10's orbitals, which they then hold still. Their energies and forces, of which VASP can warn, aren't used.", "search": "Paths were searched with the potential PET-MAD (PET-MAD-S 1.6, learned from r²SCAN without spin), with D3(BJ) added. From 2 choices of reacting atoms it relaxed 112 poses with the bonds half made, tried to climb from 16 of them to saddles, and drove the bonds from 10 other starts, and found 19 paths, repeats included. The choices were of these sorts: AsH₂ goes to the In atom and H to the P atom; AsH₂ goes to the P atom and H to the In atom. 6 of the lowest paths were then tried in DFT. The record gives one that runs downhill from the gas if there is one, and otherwise the lowest, preferring those without side reactions. Each saddle has a negative curvature in DFT, and was followed down on both sides. A lower path, or another reaction altogether, may exist. Any barrier between the gas and the path's start wasn't searched for in DFT.", "zero_point_terms": "They are harmonic, from the vibrations of 10 atoms at and around the reacting bonds, with all the others held. Each is for r²SCAN+rVV10's own states, and needn't suit a method whose value is between others. DFT's are from central differences of 0.03 Å, which soften the turning of an X–H, so that a free H₂'s or HF's reads up to about 200i cm⁻¹. "}, "known_errors": ["This sort of step missed our check against measurements. Against 3 measured activation energies of hydrides' and HCl's sticking on Si(001) and Ge(001), with zero-point terms added and the lowest of our mechanisms for each, r²SCAN+rVV10 was off by 0.33 eV on average (98% of their mean size), and too low in each. On the same structures the error was 0.26 eV (77%) in HSE06-D3(BJ), 0.21 eV (62%) in rev-vdW-DF2, 0.19 eV (57%) in RPBE. An apparent activation energy of sticking is only a rough measure of the saddle's energy from the gas. These checks, and any counts of repeated searches, are from calculations in our DFT code, another code. On our DFT code's structures for 81 cases, VASP's barriers and energies differed from that code's by a mean 0.016 eV in r²SCAN+rVV10 (1.4% of their mean size), by 0.009 eV or less in HSE06-D3(BJ) and RPBE (under 1%), and by 0.031 eV in rev-vdW-DF2 (3%). In the 38 quickest of 64 cases that were repeated whole, r²SCAN+rVV10's values differed by a median 0.013 eV (1%). But three of those searches ended with another path or site, and had values up to fourfold, or 1.5 eV, apart.", "In 94 random steps of this kind, a second search with two to four times the tries found a path more than 0.1 eV lower, or one with no barrier, in 6, where barriers averaged 1.0 eV. Six slower ones hadn't ended, and neither search can find a mechanism that wasn't among its routes.", "In our DFT code, a finer k-mesh moved barriers and reaction energies by under 0.01 eV on average (under 1%), and by 0.17 eV at most.", "Energies are electronic ones, extrapolated to no smearing, with no zero-point, thermal or entropy terms and no spin–orbit coupling. They hold for this slab and coverage, and the slab's size wasn't varied for this case."], "reacting_bonds": {"site_and_mechanism": "AsH₂ goes to the In atom and H to the P atom", "bonds_to_form": ["As73–In8", "H74–P4"], "bonds_to_break": ["As73–H74"]}, "outcome": "One saddle was found on the path.", "values": [{"quantity": "barrier", "definition": "The energy of the saddle less that of the path's start.", "eV": {"r²SCAN+rVV10": 1.05, "HSE06-D3(BJ)": 1.12, "rev-vdW-DF2": 1.02, "RPBE": 1.04}, "agreement": "The slab's 3 methods with dispersion span 0.10 eV, or 10% of r²SCAN+rVV10's value.", "zero_point_term_to_add_eV": {"r²SCAN+rVV10": -0.1}}, {"quantity": "saddle's energy from the gas", "definition": "The energy of the saddle less that of the reactants apart. It's negative where the saddle lies below the gas's level.", "eV": {"r²SCAN+rVV10": 0.41, "HSE06-D3(BJ)": 0.32, "rev-vdW-DF2": 0.49, "RPBE": 0.94}, "agreement": "The slab's 3 methods with dispersion agree on the sign, and span 0.17 eV, or 41% of r²SCAN+rVV10's value. RPBE, without dispersion, has the same sign as r²SCAN+rVV10.", "zero_point_term_to_add_eV": {"r²SCAN+rVV10": -0.05}}, {"quantity": "reverse barrier", "definition": "The energy of the saddle less that of the path's end.", "eV": {"r²SCAN+rVV10": 1.43, "HSE06-D3(BJ)": 1.51, "rev-vdW-DF2": 1.4, "RPBE": 1.41}, "agreement": "The slab's 3 methods with dispersion span 0.11 eV, or 8% of r²SCAN+rVV10's value.", "zero_point_term_to_add_eV": {"r²SCAN+rVV10": -0.08}}, {"quantity": "adsorption energy", "definition": "The energy of the path's start less that of the reactants apart. It's negative where the gas binds, before it reacts. Only places near the reacting sites were searched.", "eV": {"r²SCAN+rVV10": -0.64, "HSE06-D3(BJ)": -0.8, "rev-vdW-DF2": -0.53, "RPBE": -0.1}, "agreement": "The slab's 3 methods with dispersion agree on the sign, and span 0.27 eV, or 42% of r²SCAN+rVV10's value. RPBE, without dispersion, has the same sign as r²SCAN+rVV10.", "zero_point_term_to_add_eV": {"r²SCAN+rVV10": 0.05}}, {"quantity": "reaction energy", "definition": "The energy of the path's end less that of the reactants apart. It's negative where the step releases energy. The product is the minimum in which this path ends, and may not be the lowest.", "eV": {"r²SCAN+rVV10": -1.02, "HSE06-D3(BJ)": -1.19, "rev-vdW-DF2": -0.91, "RPBE": -0.46}, "agreement": "The slab's 3 methods with dispersion agree on the sign, and span 0.28 eV, or 27% of r²SCAN+rVV10's value. RPBE, without dispersion, has the same sign as r²SCAN+rVV10.", "zero_point_term_to_add_eV": {"r²SCAN+rVV10": 0.04}}], "rate_constants": {"about": "log₁₀ of rates in s⁻¹ over one saddle at one site, by harmonic transition-state theory. Each takes its method's energies, and r²SCAN+rVV10's quantum vibrations of the atoms that the zero-point terms cover, with those under 50 cm⁻¹ raised to that. The spread is that of the methods with dispersion. It isn't the whole error, since tunnelling, other paths, anharmonic motion and the other atoms' entropy are left out. None is given where a barrier is too low for the theory, or from a molecule that the method binds by under 3kT. They haven't been checked against measurements, and aren't rates of growth or etching.", "tables": [{"of": "From the gas over the saddle. It's for a free site and an ideal gas at 1 Torr, and holds while adsorbed molecules mostly desorb again. None is given where they would mostly fill the site.", "rates": [{"celsius": 400, "log10_per_second": {"r²SCAN+rVV10": -0.4, "HSE06-D3(BJ)": 0.3, "rev-vdW-DF2": -1.0, "RPBE": -4.4}, "spread_in_decades": 1.3}, {"celsius": 550, "log10_per_second": {"r²SCAN+rVV10": 0.2, "HSE06-D3(BJ)": 0.8, "rev-vdW-DF2": -0.3, "RPBE": -3.0}, "spread_in_decades": 1.1}, {"celsius": 700, "log10_per_second": {"r²SCAN+rVV10": 0.7, "HSE06-D3(BJ)": 1.2, "rev-vdW-DF2": 0.3, "RPBE": -2.1}, "spread_in_decades": 0.9}]}, {"of": "From the path's start over the saddle. The molecule can desorb instead, so this doesn't rank gases by how readily they react.", "rates": [{"celsius": 400, "log10_per_second": {"r²SCAN+rVV10": 5.0, "HSE06-D3(BJ)": 4.5, "rev-vdW-DF2": 5.2, "RPBE": null}, "spread_in_decades": 0.7}, {"celsius": 550, "log10_per_second": {"r²SCAN+rVV10": 6.3, "HSE06-D3(BJ)": 6.0, "rev-vdW-DF2": 6.5, "RPBE": null}, "spread_in_decades": 0.5}, {"celsius": 700, "log10_per_second": {"r²SCAN+rVV10": 7.3, "HSE06-D3(BJ)": 6.9, "rev-vdW-DF2": 7.4, "RPBE": null}, "spread_in_decades": 0.5}]}, {"of": "Backwards from the path's end over the saddle.", "rates": [{"celsius": 400, "log10_per_second": {"r²SCAN+rVV10": 2.2, "HSE06-D3(BJ)": 1.7, "rev-vdW-DF2": 2.5, "RPBE": 2.4}, "spread_in_decades": 0.8}, {"celsius": 550, "log10_per_second": {"r²SCAN+rVV10": 4.1, "HSE06-D3(BJ)": 3.7, "rev-vdW-DF2": 4.3, "RPBE": 4.3}, "spread_in_decades": 0.6}, {"celsius": 700, "log10_per_second": {"r²SCAN+rVV10": 5.4, "HSE06-D3(BJ)": 5.0, "rev-vdW-DF2": 5.6, "RPBE": 5.5}, "spread_in_decades": 0.6}]}]}, "notes": ["HSE06-D3(BJ)'s exact exchange is on VASP's coarser grid (PRECFOCK = Fast). "], "states": {"about": "All of these are r²SCAN+rVV10's, unless a key names another method. An atom's number is its place in the cell, and a bonded neighbour is any atom within about 1.3 times the sum of the covalent radii, which at a saddle can be a mere contact. Energies count from the surface before the step, with any arriving gas far away. An imaginary wavenumber is from DFT's curvature along a direction that the optimiser's model gave, so its size is roughly a lower limit. Stiff vibrations are the harmonic ones above 1300 cm⁻¹, of the atoms around the reacting bonds alone. A slab's gap and edges are those of the whole thin slab at its k-points, surface states and underside included, so they aren't the material's own. Those points omit Γ, so they can overstate even the slab's gap, and serve only to compare states. Where a molecule has no bound empty level, its LUMO is a state of its box. The dipole is the whole cell's, and is positive where its positive end is on top. Bader's charges are from VASP's smooth valence density, in basins that critic2 found, and in tests lay up to 0.23 e from those of our DFT code (about 6% of Si's, and 10% of H's). ", "in_order": [{"state": "the surface before the step", "is": "a minimum", "bonded_neighbours_Å": {"P4": "In7 2.51, In8 2.51, In16 2.57", "In8": "P5 2.51, P4 2.51, P20 2.52"}, "bader_charges_e": {"P4": -0.8, "In8": 0.84}, "gap_eV": {"r²SCAN+rVV10": 1.96, "HSE06-D3(BJ)": 2.37}, "band_edges_from_the_vacuum_eV": {"r²SCAN+rVV10": {"highest_filled": -5.61, "lowest_empty": -3.66}, "HSE06-D3(BJ)": {"highest_filled": -5.83, "lowest_empty": -3.46}}, "dipole_e_Å": -0.01}, {"state": "the arriving gas", "is": "a molecule of AsH₃", "lengths_Å": {"As73–H74": 1.52}, "stiff_vibrations_per_cm": [2180, 2200, 2201], "bonded_neighbours_Å": {"As73": "H76 1.52, H75 1.52, H74 1.52", "H74": "As73 1.52"}, "bader_charges_e": {"As73": 0.73, "H74": -0.24}, "homo_lumo_gap_eV": {"r²SCAN+rVV10": 6.74, "HSE06-D3(BJ)": 6.83}}, {"state": "the path's start", "is": "a minimum", "energy_eV": -0.64, "lengths_Å": {"As73–In8": 2.87, "H74–P4": 4.17, "As73–H74": 1.51}, "stiff_vibrations_per_cm": [2215, 2244, 2259], "bonded_neighbours_Å": {"P4": "In7 2.50, In8 2.53, In16 2.55", "In8": "P20 2.53, P5 2.53, P4 2.53, As73 2.87", "As73": "H75 1.50, H76 1.50, H74 1.51, In8 2.87", "H74": "As73 1.51"}, "bader_charges_e": {"P4": -0.82, "In8": 0.87, "As73": 0.7, "H74": -0.21, "sum over the atoms from the gas": 0.12}, "gap_eV": {"r²SCAN+rVV10": 1.98, "HSE06-D3(BJ)": 2.4}, "dipole_e_Å": 0.34}, {"state": "the saddle", "is": "a saddle", "energy_eV": 0.41, "lengths_Å": {"As73–In8": 2.69, "H74–P4": 1.72, "As73–H74": 1.83}, "angles_deg": {"H74–As73–In8": 75, "As73–H74–P4": 126}, "imaginary_wavenumber_per_cm": 845, "stiff_vibrations_per_cm": [2135, 2217], "bonded_neighbours_Å": {"P4": "H74 1.72, In7 2.51, In16 2.57, In8 2.60", "In8": "P20 2.52, P5 2.53, P4 2.60, As73 2.69", "As73": "H75 1.51, H76 1.52, H74 1.83, In8 2.69", "H74": "P4 1.72, As73 1.83"}, "bader_charges_e": {"P4": -0.78, "In8": 0.87, "As73": 0.29, "H74": 0.03, "sum over the atoms from the gas": -0.1}, "gap_eV": {"r²SCAN+rVV10": 2.01, "HSE06-D3(BJ)": 2.43}, "dipole_e_Å": 0.12}, {"state": "the path's end", "is": "a minimum", "energy_eV": -1.02, "lengths_Å": {"As73–In8": 2.62, "H74–P4": 1.42, "As73–H74": 4.36}, "stiff_vibrations_per_cm": [2131, 2154, 2387], "bonded_neighbours_Å": {"P4": "H74 1.42, In7 2.53, In16 2.57, In8 2.66", "In8": "P5 2.55, P20 2.59, P4 2.66, As73 2.62", "As73": "H76 1.52, H75 1.52, In8 2.62", "H74": "P4 1.42"}, "bader_charges_e": {"P4": -0.2, "In8": 0.85, "As73": 0.23, "H74": -0.43, "sum over the atoms from the gas": -0.66}, "gap_eV": {"r²SCAN+rVV10": 1.99, "HSE06-D3(BJ)": 2.42}, "dipole_e_Å": -0.09}]}, "structures": {"about": "Positions in Å of the reacting groups and the atoms that hold them, with the vacuum along +z. The slab is periodic in its plane, so two bonded atoms may be printed a cell apart. The minima and saddles are r²SCAN+rVV10's.", "the path's start": "P4 2.10 4.16 15.99; P5 6.26 4.13 15.97; In7 0.02 5.38 15.34; In8 4.19 5.50 15.47; In16 2.10 2.89 13.77; P20 4.17 7.26 13.65; As73 4.35 7.16 17.81; H74 3.71 6.52 19.02; H75 3.75 8.53 17.97; H76 5.69 7.43 18.43", "the saddle": "P4 2.08 4.26 15.80; P5 6.24 4.14 15.97; In7 -0.08 5.43 15.29; In8 4.26 5.65 15.55; In16 2.09 2.78 13.70; P20 4.18 7.30 13.65; As73 3.28 6.16 18.01; H74 2.36 4.69 17.44; H75 2.24 7.25 17.85; H76 3.90 6.65 19.31", "the path's end": "P4 2.13 4.44 15.60; P5 6.26 4.09 16.00; In7 -0.16 5.47 15.28; In8 4.39 5.82 15.92; In16 2.11 2.82 13.61; P20 4.18 7.21 13.75; As73 4.07 7.01 18.22; H74 1.92 3.55 16.68; H75 3.13 8.03 17.60; H76 5.27 7.91 17.93"}, "run_times": ["relaxations with the learned potential PET-MAD and D3(BJ) (72 atoms): 23 s on 8 vCPUs (AMD EPYC).", "search for the step's paths with the learned potential PET-MAD and D3(BJ) (76 atoms): 1,409 s on 16 vCPUs (AMD EPYC).", "r²SCAN+rVV10 relaxation in VASP, with the learned potential PET-MAD choosing the steps, 4 runs (72 to 76 atoms): 866 to 1,246 s each on 32 vCPUs (AMD EPYC, Intel Xeon).", "r²SCAN+rVV10 single point in VASP, after a rough start in RPBE, 7 runs (72 to 76 atoms): 522 to 783 s each on 32 vCPUs (AMD EPYC, Intel Xeon).", "r²SCAN+rVV10 relaxation of a molecule in VASP, with the learned potential PET-MAD choosing the steps (4 atoms): 108 s on 8 vCPUs (AMD EPYC).", "r²SCAN+rVV10 single point of a molecule in VASP, after a rough start in RPBE (4 atoms): 115 s on 8 vCPUs (AMD EPYC).", "r²SCAN+rVV10 search for saddles and their ends in VASP, with the learned potential PET-MAD choosing the steps (76 atoms): 10,971 s on 32 vCPUs (AMD EPYC).", "rev-vdW-DF2 single point of a molecule in VASP, after a rough start in RPBE (4 atoms): 38 s on 8 vCPUs (Intel Xeon).", "RPBE single point of a molecule in VASP, after a rough start in RPBE (4 atoms): 15 s on 8 vCPUs (Intel Xeon).", "HSE06-D3(BJ) single point of a molecule in VASP, after a rough start in RPBE (4 atoms): 21 s on 8 vCPUs (Intel Xeon).", "rev-vdW-DF2 single point in VASP, after a rough start in RPBE, 4 runs (72 to 76 atoms): 280 to 1,025 s each on 32 vCPUs (AMD EPYC, Intel Xeon).", "RPBE single point in VASP, after a rough start in RPBE, 4 runs (72 to 76 atoms): 207 to 455 s each on 32 vCPUs (AMD EPYC).", "HSE06-D3(BJ) single point in VASP, after a rough start in RPBE, 4 runs (72 to 76 atoms): 2,013 to 4,767 s each on 32 vCPUs (AMD EPYC, Intel Xeon).", "r²SCAN+rVV10 force constants by finite differences in VASP, 4 runs (72 to 76 atoms): 7,597 to 9,795 s each on 32 vCPUs (AMD EPYC, Intel Xeon).", "r²SCAN+rVV10 force constants by finite differences in VASP (4 atoms): 520 s on 8 vCPUs (Intel Xeon)."]}